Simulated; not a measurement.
{"formula": "Ba2NiMoO6", "space_group": "Fm-3m", "property": "surface energy and band edges", "of": {"face": "(1 0 0)", "termination": "half a plane of Ba, with O at 0.09 Å beneath it as cut"}, "method": {"name": "r²SCAN+U (U = 2.4 eV on Ni and 2.7 eV on Mo) on a slab, with HSE06 for the band edges that are marked so", "program": "dft", "known_error": "Magnets with a gap are untested, and on ten faces of other crystals ionisation energies were on average 0.8 eV too low in r²SCAN and 0.4 eV off in HSE06, and up to 1.7 and 1.1 too low. No slab in those tests had a U."}, "notes": ["The slab was started in the crystal's magnetic order, and no other was tried at the face.", "The band edges are the crystal's own, and leave out the face's states in the gap.", "The moments are sizes, for each element's outermost atoms, however deep those lie. Each is within a sphere whose radius is about 0.4 of its atom's shortest bond, so a change in that bond at the face changes the value by that alone.", "The cut leaves half of one plane on each side, and a face that ends in a whole plane can have very different values.", "The cut breaks 36.9 Ba–O (2.85 Å) and 6.1 Ni–O (2.11 Å) bonds per nm², for the two new faces together.", "With a U, the d or f electrons at a face may have several states, and no other was sought.", "The slab is bare and stoichiometric. A learned potential (PET-OMat) chose its cut and starting positions, from which r²SCAN+U relaxed it, with its middle held. A reconstruction may have been missed.", "The remaining notes are on the crystal's structure and ground state.", "In our tests on oxides of divalent Mn or Ni, the gap in r²SCAN with a U was mostly too narrow, by up to 1.8 eV.", "r²SCAN+U can choose the wrong magnetic order, or give one to a crystal that really has none."], "structure": {"cell": {"a": 8.068}, "sites": [["Ba", "8c", 0.25, 0.25, 0.25], ["Ni", "4a", 0, 0, 0], ["Mo", "4b", 0.5, 0.5, 0.5], ["O", "24e", 0.2613, 0, 0]], "relaxed_in": "r²SCAN+U (U = 2.4 eV on Ni and 2.7 eV on Mo)", "starting_structure": "a measured one from the Crystallography Open Database", "slab": {"atoms": 100, "thickness_A": 20.2, "surface_cell": {"a": 5.7, "b": 11.41, "gamma": 90.0}}}, "values": {"surface_energy_J_per_m2": 1.23, "ionisation_energy_eV": 3.89, "electron_affinity_eV": 1.12, "ionisation_energy_hse06_eV": 4.49, "electron_affinity_hse06_eV": 0.84, "gap_at_face_eV": 2.6, "filled_surface_states_above_valence_top_eV": 0.16, "tensile_surface_stress_averaged_over_directions_N_per_m": 2.2, "outer_atoms_move_out_from_slab_middle_A": {"Ba": -0.24}, "moment_within_spheres_of_topmost_atoms_μB": {"Ni": 1.65}, "their_moment_within_spheres_in_the_crystal_μB": {"Ni": 1.72}}, "ground_state": {"method": "r²SCAN+U", "program": "dft", "energy_above_hull_meV_per_atom": 0, "magnetic_order": "antiferromagnetic"}, "notes_on_the_results": {"notes": ["Another cut of this face gives 1.18 J/m², as the mean of its two sides."]}, "run_times": {"this_property": ["The learned potential PET-OMat, first guess at the structure, which DFT may not use (20 atoms): 9 s on 4 vCPUs (Intel Xeon).", "The learned potential PET-OMat, screening and relaxations of candidate slabs, 4 runs: from 59 s (at most 96 atoms, 1 face) to 5.0 min (at most 200 atoms, 2 faces) on 16 vCPUs (AMD EPYC), summing to 9.2 min.", "r²SCAN+U relaxation in a fixed cell (80 atoms, 4 k-points, spin-polarised, cell with vacuum, 8 steps): 7 s on one H100 GPU.", "r²SCAN+U relaxation in a fixed cell, 7 runs (spin-polarised, cell with vacuum): from 35 s (60 atoms, 6 k-points, 4 steps) to 5.7 min (120 atoms, 6 k-points, 7 steps) on 16 vCPUs, summing to 17 min.", "r²SCAN+U single point, 7 runs (spin-polarised): from 42 s (20 atoms, 48 k-points) to 5.7 min (80 atoms, 9 k-points, cell with vacuum) on 4 vCPUs, summing to 17 min.", "r²SCAN+U single point, 9 runs (spin-polarised, cell with vacuum): from 19 s (60 atoms, 6 k-points) to 5.4 min (120 atoms, 9 k-points) on 16 vCPUs, summing to 13 min.", "r²SCAN+U single point with band energies, 4 runs (spin-polarised, cell with vacuum): from 3.5 min (120 atoms, 12 k-points, bands at 18 k-points) to 11 min (100 atoms, 8 k-points, bands at 18 k-points) on 16 vCPUs, summing to 26 min.", "r²SCAN+U single point with band energies (20 atoms, 32 k-points, bands at 1 k-point, spin-polarised): 23 s on 4 vCPUs (Intel Xeon).", "HSE06 single point (20 atoms, 32 k-points, spin-polarised): 27 s on 16 vCPUs (AMD EPYC).", "HSE06 single point, 4 runs (spin-polarised, cell with vacuum): from 3.7 min (60 atoms, 6 k-points) to 8.5 min (80 atoms, 4 k-points) on 16 vCPUs, summing to 25 min.", "Together these used 25 vCPU-hours and 7 s of an H100.", "These runs were for 4 cuts of its faces together."]}}